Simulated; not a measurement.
{"formula": "In4ICl3", "space_group": "Cmmm", "property": "spin–orbit splittings at the band edges", "method": {"name": "r²SCAN with spin–orbit coupling", "program": "dft", "known_error": "In our tests on 11 semiconductors with no atom heavier than tellurium, r²SCAN's split-off energies were typically 5% under the measured ones (in Carrier and Wei, arXiv:cond-mat/0403409), while its gaps are usually too narrow, and its spin splittings have had only one test against measurement (Sakano et al., arXiv:1205.3005)."}, "notes": ["The bands, and so the gap, were made self-consistent with spin–orbit coupling, with no atom moved.", "The crystal has an inversion, which with time reversal keeps every level twofold, so no band's spins are split."], "caution": "The crystal's structure or ground state is in some doubt; see the notes after the results.", "values": {"r²SCAN_gap_without_the_coupling_eV": 1.05, "r²SCAN_gap_with_the_coupling_eV": 1.0, "valence_top_at": "Γ", "conduction_bottom_at": "Γ", "valence_spin_splitting_meV": 0, "valence_spin_splitting_coefficient_α_eV_Å": 0, "conduction_spin_splitting_meV": 0, "conduction_spin_splitting_coefficient_α_eV_Å": 0}, "structure": {"cell": {"a": 8.825, "b": 12.935, "c": 4.724}, "sites": [["In", "4g", 0.2276, 0, 0], ["In", "4j", 0, 0.2398, 0.5], ["I", "2c", 0.5, 0, 0.5], ["Cl", "2d", 0, 0, 0.5], ["Cl", "4e", 0.25, 0.25, 0]], "relaxed_in": "r²SCAN+rVV10", "starting_structure": "a calculated one from the Alexandria database"}, "ground_state": {"method": "r²SCAN+rVV10", "program": "dft", "energy_above_hull_meV_per_atom": 102, "magnetic_order": "none"}, "notes_on_the_results": {"notes": ["Without the coupling, neither edge is a threefold level that lies clear of the other bands, so no split-off energy is given.", "The remaining notes are on the crystal's structure and ground state.", "At its size, the gap in r²SCAN+rVV10 is typically 20 to 40% too narrow, by our tests, and can be under half the real one."]}, "run_times": {"this_property": ["r²SCAN single point, 2 runs (8 atoms): 14 s (45 k-points) and 20 s (144 k-points) on 4 vCPUs (Intel Xeon).", "r²SCAN single point with band energies, 2 runs (8 atoms, 45 k-points): 10 s (bands at 18 k-points) and 16 s (bands at 63 k-points) on 4 vCPUs (Intel Xeon).", "r²SCAN+SOC single point with band energies (8 atoms, 45 k-points, with a search for the band edges over many further k-points): 8 s on 16 vCPUs (Intel Xeon).", "Together these used 6.1 vCPU-minutes."]}}